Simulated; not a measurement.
{"formula": "Cs2AgGdCl6", "space_group": "Fm-3m", "property": "Mössbauer parameters", "of": {"nucleus": "155Gd"}, "method": {"name": "r²SCAN+rVV10", "program": "dft", "known_error": "In our tests its isomer shifts missed 17 measured ones by 0.02 mm/s on average, of a range of 0.7."}, "notes": ["The parameters are for atoms at rest. Velocities are for the γ ray of 86.5 keV.", "The isomer shift is against a source in SmPd₃, from the density at the nucleus by a straight line that is fitted to the measured shifts of 17 sites. Thirteen of those sites are in closely related silicides, and none is in an oxide.", "The remaining notes are on the crystal's structure and ground state.", "The gap of a halide in r²SCAN+rVV10 is typically 25 to 35% too narrow, by our tests.", "r²SCAN+rVV10 can choose the wrong magnetic order, or give one to a crystal that really has none."], "caution": "The crystal's structure or ground state is in some doubt; see the notes after the results.", "values": {"sites": {"Gd": {"isomer_shift_mm_per_s": 0.5, "quadrupole_coupling_mm_per_s": 0}}}, "structure": {"cell": {"a": 10.677}, "sites": [["Cs", "8c", 0.25, 0.25, 0.25], ["Ag", "4a", 0, 0, 0], ["Gd", "4b", 0.5, 0.5, 0.5], ["Cl", "24e", 0.2522, 0, 0]], "relaxed_in": "r²SCAN+rVV10", "starting_structure": "a calculated one from the Materials Project"}, "ground_state": {"method": "r²SCAN+rVV10", "program": "dft", "energy_above_hull_meV_per_atom": 0, "magnetic_order": "ferromagnetic", "kind_of_order_is_decided_in_this_method": false}, "notes_on_the_results": {"notes": ["No hyperfine field is given, since in our tests at Eu and Gd its contact part was 3 to 8 times the whole measured field.", "The remaining notes are on the crystal's structure and ground state.", "The magnetic order is undecided, since the lowest states are too close to rank with confidence. The spins lie 7.5 Å or more apart and hardly couple, so they would be paramagnetic at all but the lowest temperatures."]}, "run_times": {"this_property": ["r²SCAN+rVV10 single point with electric field gradients (10 atoms, 128 k-points, spin-polarised): 34 s on 4 vCPUs (AMD EPYC)."]}}